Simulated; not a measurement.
{"formula": "VOBr", "space_group": "Pmmn", "property": "Bader charges", "method": {"name": "r²SCAN+U+rVV10 (U = 1 eV on V), with Bader's analysis of the density", "program": "our DFT code", "known_error": "In our tests on over 100 crystals, our DFT code's and VASP's mean charges of an element differed by 0.01 e in the median, and by about 0.3 e at most, in perchlorates, where our DFT code's match a calculation with all the electrons."}, "notes": ["A Bader charge is not an oxidation state: in a salt it's usually smaller, and in an alloy it also counts how the atoms share the space.", "Our own script averages the atoms' charges, and gives any maximum of the density on a bond between two like atoms of a non-metal or metalloid to those atoms.", "The remaining notes are on the crystal's structure and ground state.", "In our tests on oxides, the gap in r²SCAN with a U missed measured ones by 0.5 eV on average, and was about as often too wide as too narrow.", "r²SCAN+U+rVV10 can choose the wrong magnetic order, or give one to a crystal that really has none."], "caution": "The crystal's structure or ground state is in some doubt; see the notes after the results.", "values": {"mean_charges_e": {"V": 1.86, "O": -1.28, "Br": -0.57}, "mean_basin_volumes_Å3": {"V": 8.8, "O": 12.2, "Br": 33.0}}, "structure": {"origin_choice": 2, "cell": {"a": 3.418, "b": 3.759, "c": 8.42}, "sites": [["V", "2a", 0.25, 0.25, 0.1069], ["O", "2b", 0.25, 0.75, 0.0401], ["Br", "2b", 0.25, 0.75, 0.6731]], "relaxed_in": "r²SCAN+U+rVV10 (U = 1 eV on V)", "starting_structure": "a measured one from the Crystallography Open Database"}, "ground_state": {"method": "r²SCAN+U+rVV10", "program": "our DFT code", "energy_above_hull_meV_per_atom": 0, "magnetic_order": "antiferromagnetic"}, "notes_on_the_results": {"notes": ["The remaining notes are on the crystal's structure and ground state.", "In its magnetic order, a distortion strains the crystal by up to 0.4%, which is averaged out in the structure that is given."]}, "run_times": {"this_property": ["Our DFT code, r²SCAN+U+rVV10 single point with Bader charges (12 atoms, 192 k-points, spin-polarised): 25 s on 16 vCPUs (AMD EPYC)."]}}